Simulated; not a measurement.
{"formula": "C4H8AgNO4S2", "space_group": "P2_1/c", "property": "orbital make-up of the electronic states", "method": {"name": "r²SCAN+rVV10, with Löwdin's projections of the states", "program": "our DFT code", "known_error": "In our tests on 61 crystals, our DFT code and VASP agreed within 0.05 eV on a centre and 1 point on a share nine times in ten, but another choice of orbitals often changes a share by 10 to 60% of itself, and typically moves a centre by 0.1 eV, or by 0.3 for an early metal's d and 0.7 for a metal's p."}, "notes": ["Our DFT code projects the states on free atoms' orbitals, made orthogonal by Löwdin's method, and our own script averages over energy, so counts and shares are approximate.", "A shell's centre is the mean energy of the middle 80% of its filled states, over all its element's atoms, and its marks are the means around their 10% and 90% points. Its count includes its share of the bonds, so a formally empty shell has one too.", "Energies are from the valence-band top, and states are counted down to −12 eV. A shell may have gaps between its marks, so its centre is a mean and needn't be a level. Weight in a distant band can pull a mark far out, and the centre too.", "The shares of the highest filled and the lowest empty state are means over any states that are degenerate with them. Those within 0.3 eV can differ, since a flatter band nearby can outweigh that state.", "The rest of the states lies in shells that aren't named, such as most elements' outer s, or in no orbital, as between the atoms. Most metals' empty p shells aren't projected on, so their neighbours' counts and shares take in part of that weight.", "The remaining notes are on the crystal's structure and ground state.", "r²SCAN+rVV10 puts Cu's and Ag's filled d levels too high, so such a compound's gap is typically 0.6 to 1.1 eV too narrow, and can close."], "caution": "Some of these results are doubtful; see the notes after them.", "values": {"filled_shells": {"Ag 4d": {"electrons_per_atom": 9.9, "centre_eV": -2.63, "lower_mark_eV": -4.0, "upper_mark_eV": -1.2}, "C 2p": {"electrons_per_atom": 2.8, "centre_eV": -6.22, "lower_mark_eV": -9.2, "upper_mark_eV": -3.5}, "O 2p": {"electrons_per_atom": 4.5, "centre_eV": -4.39, "lower_mark_eV": -9.3, "upper_mark_eV": -1.6}, "N 2p": {"electrons_per_atom": 1.8, "centre_eV": -9.02, "lower_mark_eV": -9.3, "upper_mark_eV": -8.2}, "H 1s": {"electrons_per_atom": 0.6, "centre_eV": -6.44, "lower_mark_eV": -10.6, "upper_mark_eV": -3.1}, "S 3p": {"electrons_per_atom": 4.0, "centre_eV": -3.96, "lower_mark_eV": -8.0, "upper_mark_eV": -0.9}}, "shares_within_0.3_eV_of_the_valence_band_top_percent": {"S 3p": 47, "Ag 4d": 36, "O 2p": 6, "H 1s": 3, "C 2p": 2, "the rest": 6}, "shares_within_0.3_eV_of_the_conduction_band_bottom_percent": {"O 2p": 52, "N 2p": 35, "S 3p": 3, "C 2p": 2, "H 1s": 2, "the rest": 7}, "shares_of_the_highest_filled_state_percent": {"S 3p": 49, "Ag 4d": 35, "O 2p": 7, "H 1s": 2, "C 2p": 1, "the rest": 5}, "shares_of_the_lowest_empty_state_percent": {"O 2p": 52, "N 2p": 35, "H 1s": 3, "C 2p": 2, "the rest": 7}}, "structure": {"cell": {"a": 9.29, "b": 6.563, "c": 14.472, "beta": 114.2}, "sites": [["Ag", "4e", 0.2029, 0.218, 0.3322], ["C", "4e", 0.1517, 0.7314, 0.4134], ["C", "4e", 0.2362, 0.7217, 0.2507], ["C", "4e", 0.3238, 0.6731, 0.4526], ["C", "4e", 0.3407, 0.6293, 0.7251], ["O", "4e", 0.0737, 0.243, 0.466], ["O", "4e", 0.1993, 0.1736, 0.6266], ["O", "4e", 0.3225, 0.1637, 0.5273], ["O", "4e", 0.4315, 0.5014, 0.8064], ["N", "4e", 0.197, 0.1938, 0.5406], ["H", "4e", 0.0762, 0.5985, 0.403], ["H", "4e", 0.1271, 0.6617, 0.9626], ["H", "4e", 0.1679, 0.6302, 0.1841], ["H", "4e", 0.2643, 0.5305, 0.6637], ["H", "4e", 0.3555, 0.5642, 0.5149], ["H", "4e", 0.4014, 0.6945, 0.9765], ["H", "4e", 0.4158, 0.7193, 0.6987], ["H", "4e", 0.4811, 0.0785, 0.6431], ["S", "4e", 0.0983, 0.6448, 0.7915], ["S", "4e", 0.3526, 0.544, 0.3504]], "relaxed_in": "r²SCAN+rVV10", "starting_structure": "a measured one from the Crystallography Open Database"}, "ground_state": {"method": "r²SCAN+rVV10", "program": "our DFT code", "energy_above_hull_meV_per_atom": 403, "magnetic_order": "none"}, "notes_on_the_results": {"notes": ["What a shell has below the lowest energy that is counted, as in the 2s bands of N, O and F, is left out, so its count can be short. That limit may run through a band here, so the marks and centres of H 1s may depend on it.", "The remaining notes are on the crystal's structure and ground state.", "Its volume ends 6% smaller than in the measured structure from which it began. The calculation leaves out thermal and zero-point expansion."]}, "run_times": {"this_property": ["Our DFT code, r²SCAN+rVV10 single point with density of states (80 atoms, 36 k-points, 270-point k-mesh for the density of states): 5.4 min on 16 vCPUs (Intel Xeon)."]}}